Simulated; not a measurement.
{"material": "amorphous SiO₂/largely crystalline HfO₂ with an oxide layer of U", "family": "dipole layers between amorphous silica and largely crystalline hafnia", "design": {"dopant": "U", "codopant": null, "share": 50}, "added_cations_1e14_per_cm2": {"U": 7.26}, "method": "Learned potentials made this structure. NEP89 quenched the two films, and PET-MAD relaxed them, and then, with every mass set to 25 u, melted the middle of the stack at 5000 K, held it at 3200 K for 4.5 ps, cooled it to 1400 K in 9 ps and then to 100 K, and relaxed it. r²SCAN at 500 eV (PAW, Γ point, dipole correction) then relaxed it for up to 12 steps, towards 0.12 eV/Å. Atoms tagged 0 stayed where the potentials put them, and those tagged 2 moved as one body. The undoped stacks' and crystalline oxides' values were calculated beforehand in the DFT code, with the same PAW files. A threshold shift is the vacuum step of a blank, which is the same stack with a layer of HfO₂, less this stack's.", "check_against_measurements": "This method missed its check: for six elements, differences between mean shifts were 0.32 V off, where 0.25 was allowed and predicting no change gives 0.44. That supports a large change's direction, and not its size. The other quantities are unchecked. No measured shift was compared for U.", "limits": "There is no silicon channel, gate metal or fixed charge, and the layer was put at the interface by hand. The potentials have no explicit long-range electrostatics. PET-MAD's energies favour large dipoles more than r²SCAN's do, so it probably exaggerates differences between layers. The slab's free faces can set its gap. The melt's height is fixed by an assumed volume for each oxide, which the added thickness mostly repeats.", "note": "This is one small glass. Its step scatters from glass to glass by 0.6 to 1.2 V, depending on the layer, so only the mean of many is a prediction. A state's shares are as the DFT code divides it among the atoms, and another division would give other shares.", "zero_of_the_shifts": "The blank only adds HfO₂ to HfO₂, which should shift nothing, yet its vacuum step lies 0.26 ± 0.05 V from that of the stack with no layer, for an unknown cause. So the zero of these shifts is unsure by about that much, and those from the blank were mostly more negative than the measured ones.", "threshold_shift_of_all_cells_V": {"mean": -0.264, "standard_error": 0.067, "cells": 119, "mean_from_the_stack_with_no_layer": -0.005}, "r2SCAN": {"vacuum_step_hafnia_less_silica_eV": -0.226, "slab_gap_eV": 0.485, "highest_filled_state_shares": {"O": 0.96, "Si": 0.0, "Hf": 0.04, "U": 0.0}, "lowest_empty_state_shares": {"O": 0.11, "Si": 0.0, "Hf": 0.0, "U": 0.89}, "threshold_shift_V": -1.064, "largest_force_left_eV_per_angstrom": 0.079, "dopants": {"U": {"effective_coordination_number": 4.31, "oxygen_bond_angstrom": 2.01, "share_of_its_oxygens_on_Si": 0.09, "share_of_its_oxygens_on_Hf": 0.74}}, "Si_O_Si_bridges": 44, "oxygens_on_one_Si": 8, "O_O_bonds": 0}, "structure_from_the_learned_potentials": {"cell_angstrom": [10.5, 10.5, 31.0], "elements": "O Si O Si O O O Si Si Si Si O O O O O O O Si O O O O O O O O Si Si O O O Si Si Si Si O O O O O Si O Si Si O O Si O O O Si Si Si O O Si O O O O O O O O O O Si Si O O Si O O O Hf Hf O O O O Hf Hf O O Hf O O O Hf Hf O Hf O O O O O O Hf Hf Hf O Hf Hf O O O O O O O O O Hf Hf Hf O O O O Hf Hf O O O Hf O O Hf O Hf Hf O Hf O O O O Hf O O O O O O U O O O O U U O O O O U U U O O O U O O O O O O O O O U O O", "tags": "00011100100010000111001100100010110000110000111000011111110011111011111012211122112222122111112111222211121111111112222122222211112121212212222211111111111111111111111111111111", "positions_angstrom": [[5.39, 8.342, 6.037], [2.246, 3.444, 6.121], [2.34, 6.485, 8.105], [2.284, 9.523, 12.992], [0.272, 6.673, 9.651], [6.274, 0.437, 21.819], [1.194, 2.421, 5.403], [0.856, 8.887, 6.619], [7.82, 4.336, 10.298], [4.861, 2.137, 6.735], [2.404, 6.354, 6.476], [0.125, 1.775, 7.728], [9.519, 9.432, 10.678], [1.341, 10.381, 6.182], [5.27, 7.155, 8.352], [6.27, 3.005, 6.747], [5.158, 4.375, 8.596], [3.249, 3.697, 10.14], [1.441, 1.412, 11.517], [5.88, 5.219, 13.694], [3.773, 2.955, 5.828], [7.704, 4.504, 8.631], [8.958, 9.6, 13.346], [4.606, 6.499, 11.521], [3.962, 6.274, 6.107], [1.108, 8.76, 8.217], [2.584, 7.873, 10.294], [6.443, 4.4, 7.6], [5.823, 9.786, 6.65], [7.312, 9.922, 6.062], [7.296, 0.306, 10.425], [1.628, 7.661, 5.881], [3.906, 7.902, 11.225], [5.344, 5.242, 12.175], [0.986, 2.712, 8.708], [5.941, 8.342, 9.208], [6.418, 5.698, 6.608], [5.719, 9.681, 8.279], [2.532, 0.319, 12.034], [0.834, 8.938, 12.544], [4.353, 1.982, 8.286], [0.433, 1.247, 6.225], [5.031, 0.62, 6.177], [8.786, 10.09, 6.614], [10.023, 9.83, 12.168], [5.084, 8.724, 10.514], [3.496, 8.507, 12.653], [1.553, 7.498, 9.118], [9.752, 8.802, 6.351], [9.444, 0.815, 5.762], [1.853, 4.984, 5.786], [2.602, 4.041, 11.581], [0.119, 5.214, 10.335], [0.918, 0.582, 18.96], [10.499, 0.893, 12.05], [1.988, 6.536, 20.148], [6.834, 1.682, 11.146], [5.456, 2.331, 10.541], [0.121, 3.906, 9.355], [8.699, 10.322, 8.23], [7.52, 8.299, 9.52], [6.491, 4.862, 11.11], [1.178, 3.005, 16.989], [1.412, 5.13, 11.351], [1.449, 1.692, 9.912], [2.088, 3.343, 7.72], [4.156, 1.299, 17.784], [8.282, 9.755, 9.692], [4.565, 3.094, 9.426], [9.089, 5.172, 10.878], [6.618, 1.417, 12.722], [5.295, 6.881, 6.75], [4.323, 9.055, 19.927], [7.686, 0.617, 25.593], [7.357, 9.367, 23.78], [10.424, 2.444, 21.322], [7.631, 5.162, 15.287], [0.476, 7.823, 21.851], [10.126, 0.622, 25.542], [4.829, 9.373, 23.583], [3.594, 9.257, 17.09], [8.363, 8.706, 14.991], [0.995, 4.117, 24.068], [2.435, 4.116, 25.595], [4.876, 7.621, 25.542], [8.831, 5.867, 25.168], [6.404, 4.098, 21.916], [7.685, 4.117, 25.597], [2.108, 2.367, 23.78], [5.48, 3.114, 18.1], [7.117, 2.274, 21.34], [1.438, 5.677, 17.183], [0.103, 5.918, 21.132], [6.175, 7.605, 21.916], [2.436, 0.616, 25.594], [7.632, 7.011, 14.47], [1.403, 9.745, 19.782], [1.721, 1.628, 14.814], [7.358, 2.368, 23.781], [3.58, 5.866, 25.169], [3.581, 9.365, 25.168], [6.245, 4.118, 24.07], [3.384, 3.827, 19.717], [2.656, 8.189, 19.317], [8.441, 0.471, 17.49], [2.108, 9.367, 23.78], [8.87, 0.879, 21.592], [9.886, 7.194, 19.175], [2.356, 9.676, 14.605], [6.01, 4.643, 16.452], [2.071, 6.9, 14.642], [0.768, 4.162, 21.943], [6.604, 1.776, 17.014], [9.783, 0.351, 18.993], [6.15, 9.264, 20.673], [0.994, 0.617, 24.069], [8.831, 2.367, 25.17], [10.126, 4.122, 25.539], [10.08, 2.374, 23.584], [5.995, 8.291, 16.755], [7.686, 7.617, 25.594], [0.995, 7.617, 24.066], [8.831, 9.367, 25.169], [2.435, 7.615, 25.592], [10.079, 9.376, 23.583], [10.079, 5.876, 23.583], [6.764, 5.891, 21.023], [0.801, 0.53, 21.959], [7.797, 6.382, 17.156], [6.465, 1.655, 14.696], [2.108, 5.866, 23.78], [5.543, 10.22, 17.139], [6.245, 7.617, 24.068], [8.644, 5.926, 21.072], [6.244, 0.616, 24.068], [9.457, 4.895, 16.096], [7.358, 5.866, 23.782], [10.126, 7.622, 25.539], [7.2, 10.346, 15.6], [3.58, 2.366, 25.17], [4.83, 2.373, 23.586], [4.875, 4.121, 25.541], [4.876, 0.618, 25.54], [4.829, 5.876, 23.585], [1.546, 0.506, 17.473], [9.421, 1.651, 16.284], [2.712, 7.976, 15.92], [10.102, 7.471, 15.516], [1.13, 1.985, 19.728], [6.805, 10.189, 18.722], [8.765, 3.131, 20.621], [5.834, 6.579, 17.78], [4.105, 4.65, 15.046], [2.263, 4.226, 14.797], [10.064, 3.533, 13.724], [0.309, 4.735, 19.406], [7.974, 2.781, 10.725], [0.118, 3.236, 15.4], [2.947, 1.401, 16.203], [9.971, 7.077, 17.358], [3.792, 6.75, 18.22], [6.004, 4.94, 19.108], [7.563, 3.251, 14.721], [9.934, 9.656, 21.382], [4.66, 2.752, 14.787], [3.927, 4.377, 12.49], [8.318, 8.872, 20.844], [4.71, 0.447, 15.387], [3.714, 3.78, 17.103], [1.879, 2.778, 12.242], [6.078, 2.273, 19.709], [8.958, 9.103, 16.955], [4.399, 6.514, 15.704], [2.161, 4.642, 18.636], [1.369, 8.165, 17.592], [6.541, 7.402, 19.475]]}, "structure_after_r2SCAN": {"cell_angstrom": [10.5, 10.5, 31.0], "elements": "O Si O Si O O O Si Si Si Si O O O O O O O Si O O O O O O O O Si Si O O O Si Si Si Si O O O O O Si O Si Si O O Si O O O Si Si Si O O Si O O O O O O O O O O Si Si O O Si O O O Hf Hf O O O O Hf Hf O O Hf O O O Hf Hf O Hf O O O O O O Hf Hf Hf O Hf Hf O O O O O O O O O Hf Hf Hf O O O O Hf Hf O O O Hf O O Hf O Hf Hf O Hf O O O O Hf O O O O O O U O O O O U U O O O O U U U O O O U O O O O O O O O O U O O", "tags": "00011100100010000111001100100010110000110000111000011111110011111011111012211122112222122111112111222211121111111112222122222211112121212212222211111111111111111111111111111111", "positions_angstrom": [[5.39, 8.342, 6.037], [2.246, 3.444, 6.121], [2.34, 6.485, 8.105], [2.276, 9.569, 12.943], [0.256, 6.681, 9.619], [6.142, 0.856, 21.601], [1.194, 2.421, 5.403], [0.856, 8.887, 6.619], [7.813, 4.352, 10.291], [4.861, 2.137, 6.735], [2.404, 6.354, 6.476], [0.125, 1.775, 7.728], [9.504, 9.461, 10.676], [1.341, 10.381, 6.182], [5.27, 7.155, 8.352], [6.27, 3.005, 6.747], [5.158, 4.375, 8.596], [3.228, 3.726, 10.092], [1.459, 1.439, 11.477], [5.768, 5.425, 13.638], [3.773, 2.955, 5.828], [7.704, 4.504, 8.631], [8.949, 9.752, 13.333], [4.557, 6.533, 11.386], [3.962, 6.274, 6.107], [1.108, 8.76, 8.217], [2.556, 7.932, 10.288], [6.443, 4.4, 7.6], [5.823, 9.786, 6.65], [7.312, 9.922, 6.062], [7.277, 0.333, 10.426], [1.628, 7.661, 5.881], [3.89, 7.966, 11.188], [5.308, 5.324, 12.095], [0.986, 2.712, 8.708], [5.941, 8.342, 9.208], [6.418, 5.698, 6.608], [5.719, 9.681, 8.279], [2.553, 0.355, 11.989], [0.823, 8.99, 12.51], [4.353, 1.982, 8.286], [0.433, 1.247, 6.225], [5.031, 0.62, 6.177], [8.786, 10.09, 6.614], [10.017, 9.893, 12.146], [5.085, 8.774, 10.502], [3.501, 8.56, 12.627], [1.553, 7.498, 9.118], [9.752, 8.802, 6.351], [9.444, 0.815, 5.762], [1.853, 4.984, 5.786], [2.575, 4.084, 11.52], [0.097, 5.23, 10.311], [0.832, 0.985, 18.77], [10.514, 0.943, 12.003], [1.815, 6.772, 19.881], [6.812, 1.71, 11.144], [5.432, 2.362, 10.547], [0.121, 3.906, 9.355], [8.699, 10.322, 8.23], [7.514, 8.312, 9.53], [6.486, 4.902, 11.096], [0.962, 3.381, 16.74], [1.389, 5.171, 11.327], [1.486, 1.689, 9.877], [2.088, 3.343, 7.72], [3.942, 1.6, 17.651], [8.265, 9.776, 9.694], [4.552, 3.101, 9.414], [9.075, 5.196, 10.863], [6.587, 1.499, 12.724], [5.295, 6.881, 6.75], [4.266, 9.463, 19.655], [7.543, 1.037, 25.334], [7.214, 9.787, 23.52], [10.271, 2.824, 21.121], [7.481, 5.416, 15.165], [0.396, 8.221, 21.613], [9.983, 1.042, 25.283], [4.686, 9.793, 23.324], [3.432, 9.432, 17.071], [8.236, 8.927, 14.955], [0.852, 4.537, 23.809], [2.292, 4.536, 25.336], [4.733, 8.041, 25.282], [8.688, 6.287, 24.909], [6.26, 4.472, 21.681], [7.542, 4.537, 25.338], [1.965, 2.787, 23.521], [5.251, 3.438, 17.963], [6.992, 2.673, 21.137], [1.504, 6.112, 16.913], [-0.092, 6.379, 20.928], [6.024, 8.013, 21.694], [2.293, 1.036, 25.335], [7.488, 7.268, 14.374], [1.408, 10.18, 19.576], [1.563, 1.793, 14.65], [7.215, 2.788, 23.522], [3.437, 6.286, 24.91], [3.438, 9.785, 24.909], [6.102, 4.538, 23.81], [3.438, 4.16, 19.254], [2.579, 8.541, 19.161], [8.298, 0.708, 17.377], [1.965, 9.787, 23.521], [8.726, 1.248, 21.4], [9.788, 7.702, 19.125], [2.303, 9.788, 14.556], [5.864, 4.892, 16.382], [2.104, 7.023, 14.447], [0.628, 4.581, 21.573], [6.397, 2.038, 16.904], [9.704, 0.718, 18.868], [6.044, 9.671, 20.525], [0.851, 1.037, 23.81], [8.688, 2.787, 24.911], [9.983, 4.542, 25.279], [9.937, 2.794, 23.325], [5.93, 8.582, 16.667], [7.543, 8.037, 25.335], [0.852, 8.037, 23.807], [8.688, 9.787, 24.91], [2.292, 8.035, 25.333], [9.936, 9.796, 23.323], [9.936, 6.296, 23.324], [6.592, 6.274, 20.87], [0.68, 0.939, 21.677], [7.76, 6.62, 17.018], [6.366, 1.894, 14.667], [1.965, 6.286, 23.521], [5.338, 10.471, 17.138], [6.102, 8.037, 23.809], [8.475, 6.26, 20.823], [6.102, 1.036, 23.809], [9.381, 5.167, 15.767], [7.215, 6.286, 23.523], [9.984, 8.042, 25.28], [7.098, 10.593, 15.562], [3.438, 2.786, 24.911], [4.687, 2.793, 23.327], [4.732, 4.541, 25.282], [4.733, 1.038, 25.281], [4.686, 6.296, 23.325], [1.373, 0.862, 17.252], [9.261, 1.858, 16.12], [2.515, 8.071, 15.874], [10.044, 7.739, 15.457], [1.016, 2.464, 19.448], [6.715, 10.516, 18.622], [8.645, 3.485, 20.354], [5.729, 6.868, 17.655], [3.883, 4.904, 14.889], [2.101, 4.382, 14.507], [9.899, 3.581, 13.429], [0.012, 5.24, 18.862], [7.954, 2.803, 10.723], [-0.116, 3.4, 15.138], [2.821, 1.666, 16.007], [9.863, 7.295, 17.313], [3.691, 7.036, 18.169], [5.874, 5.287, 18.98], [7.489, 3.483, 14.641], [9.813, 10.054, 21.143], [4.56, 3.005, 14.659], [3.899, 4.453, 12.417], [8.193, 9.232, 20.721], [4.573, 0.662, 15.339], [3.458, 4.012, 16.783], [1.885, 2.813, 12.185], [5.96, 2.61, 19.51], [8.854, 9.318, 16.921], [4.295, 6.781, 15.686], [1.893, 4.882, 18.505], [1.203, 8.487, 17.504], [6.43, 7.757, 19.291]]}, "run_times": ["melt and quench of 2 cells with the learned potential PET-MAD, 64 runs (176 atoms): 2,322 to 5,152 s each on 4 vCPUs (AMD EPYC, Intel Xeon).", "r²SCAN relaxation, 127 runs (176 atoms): 468 to 9,899 s each on 16 vCPUs (AMD EPYC, Intel Xeon).", "HSE06 single point, 4 runs (176 atoms): 691 to 1,403 s each on 16 vCPUs (AMD EPYC, Intel Xeon)."]}